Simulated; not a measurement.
{"formula": "Cu3(PO4)2", "space_group": "R3", "property": "a calculation that gave no result", "of": {"calculation": "magnetocrystalline anisotropy", "settings": {"functional": "r2SCAN", "self-consistent": false}}, "method": {"name": "magnetocrystalline anisotropy, for the crystal as relaxed in r²SCAN+U (U = 3 eV on Cu)", "program": "dft"}, "notes": ["The remaining notes are on the crystal's structure and ground state.", "In our tests on ten oxides and oxychlorides of divalent Cu, the gap in r²SCAN with a U missed measured ones by 0.4 eV on average, and was from 1.0 too narrow to 0.4 too wide.", "r²SCAN+U can choose the wrong magnetic order, or give one to a crystal that really has none."], "caution": "The crystal's structure or ground state is in some doubt; see the notes after the results.", "structure": {"cell": {"a": 7.563, "c": 9.347}, "sites": [["Cu", "9b", 0.003, 0.7445, 0], ["P", "3a", 0, 0, 0.2554], ["P", "3a", 0, 0, 0.7496], ["O", "3a", 0, 0, 0.4128], ["O", "3a", 0, 0, 0.9264], ["O", "9b", 0.1924, 0.7441, 0.8558], ["O", "9b", 0.2055, 0.762, 0.3743]], "relaxed_in": "r²SCAN+U (U = 3 eV on Cu)", "starting_structure": "a guess, made by putting other elements into another crystal's structure, and relaxing or resizing it with learned potentials"}, "ground_state": {"method": "r²SCAN+U", "program": "dft", "energy_above_hull_meV_per_atom": 90, "magnetic_order": "antiferromagnetic"}, "notes_on_the_results": {"notes": ["The anisotropy is not settled, since spin–orbit coupling cants the spins or mixes the levels too strongly for second variation to hold. Second variation gives K = 0.224 MJ/m³, which isn't given as a value. Spin–orbit coupling is added to the collinear state by second variation. In r²SCAN the spin moments within atomic spheres are Cu ±0.68; O2 ±0.05; O3 ±0.10; O4 ±0.08 and ±0.05 μB. This calculation leaves out the U, so its moments and gap differ from the ground state's. Without spin–orbit coupling, and on a rough k-mesh, the gap is about 1.2 eV. The finest k-mesh has 320 points, with 170 empty bands and a smearing of 0.05 eV.", "The remaining notes are on the crystal's structure and ground state.", "The crystal lies 90 meV per atom above another structure of this formula, one from the Materials Project in space group P-1."]}, "run_times": {"this_calculation": ["r²SCAN single point with force-theorem magnetic anisotropy, 2 runs (26 atoms, 40 k-points, spin-polarised): 62 s and 18 min (320-point k-mesh for the non-self-consistent bands) on 16 vCPUs.", "pymatgen, Ewald sums of magnetic dipoles: 1 s on 4 vCPUs (AMD EPYC).", "Together these used 5.2 vCPU-hours."]}}